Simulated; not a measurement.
{"formula": "AuSbO4", "space_group": "Cc", "property": "Bader charges", "method": {"name": "r²SCAN, with Bader's analysis of the density", "program": "our DFT code", "known_error": "In our tests on over 100 crystals, our DFT code's and VASP's mean charges of an element differed by 0.01 e in the median, and by about 0.3 e at most, in perchlorates, where our DFT code's match a calculation with all the electrons."}, "notes": ["Sites are numbered by element in the order of the structure's list, and are given only where an element's atoms differ by 0.05 e or more.", "A Bader charge is not an oxidation state: in a salt it's usually smaller, and in an alloy it also counts how the atoms share the space.", "Our own script averages the atoms' charges, and gives any maximum of the density on a bond between two like atoms of a non-metal or metalloid to those atoms.", "The values leave out spin–orbit coupling.", "The remaining notes are on the crystal's structure and ground state.", "With spin–orbit coupling a gap in r²SCAN is usually too narrow, so it needn't be nearer the real one than the gap without."], "caution": "The crystal's structure or ground state is in some doubt; see the notes after the results.", "structure": {"cell": {"a": 6.79, "b": 8.841, "c": 5.526, "beta": 118.63}, "sites": [["Au", "4a", 0, 0.1133, 0], ["Sb", "4a", 0.022, 0.3668, 0.5155], ["O", "4a", 0.1416, 0.2375, 0.3344], ["O", "4a", 0.192, 0.2169, 0.8453], ["O", "4a", 0.3258, 0.4813, 0.6613], ["O", "4a", 0.4198, 0.0227, 0.2314]], "relaxed_in": "r²SCAN", "starting_structure": "a calculated one from the Alexandria database"}, "values": {"mean_charges_e": {"Au": 1.33, "Sb": 3.05, "O": -1.1}, "charges_of_unlike_sites_e": {"O1": -1.03, "O2": -1.13, "O3": -0.98, "O4": -1.24}, "mean_basin_volumes_Å3": {"Au": 15.4, "Sb": 9.5, "O": 12.0}}, "ground_state": {"method": "r²SCAN", "program": "our DFT code", "energy_above_hull_meV_per_atom": 78, "magnetic_order": "none"}, "notes_on_the_results": {"notes": ["The remaining notes are on the crystal's structure and ground state.", "Another structure of this formula, one from Alexandria in space group Cmmm, lies 35 meV per atom below the crystal.", "In our tests on compounds of Rh, Ir, Pd, Pt or Au with oxygen or a halogen, so narrow a gap in r²SCAN was typically 45 to 65% narrower than HSE06's, which may itself be too wide."]}, "run_times": {"this_property": ["Our DFT code, r²SCAN single point with Bader charges (12 atoms, 294 k-points): 55 s on 4 vCPUs (Intel Xeon)."]}}